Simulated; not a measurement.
{"formula": "ZrAg", "space_group": "P4/nmm", "property": "relaxed structure and ground state", "method": {"name": "r²SCAN+D3", "program": "dft", "in_general": "The crystal is relaxed with density functional theory in a plane-wave PAW code, using r²SCAN+D3, with spin. That is r²SCAN, a meta-GGA functional, with the D3(BJ) correction for dispersion forces. DFT starts from a learned potential's guess (PET-MAD or PET-OMat) where that lies near the starting structure, and from the starting structure too where the guess goes far. A few collinear magnetic orders are tried wherever a moment survives, and the relaxation keeps the starting symmetry unless such an order lowers it. All this is at 0 K, for perfectly ordered crystals, without zero-point energy, spin–orbit coupling or a Hubbard U. D3 adds an attraction between pairs of atoms, whose strength goes by their elements and their numbers of neighbours. It is used with Becke–Johnson damping and without its three-body term. D4 has one, but its pair terms differ too, since they depend on charges and have other fitted numbers. In the binding between layers, chains or molecules, that difference outweighed the triples in about half of 38 crystals that we compared. For some elements the pairs' strength can change abruptly with the number of neighbours, which put steps of up to 75 meV per atom in the energies of their measured crystals as we scaled the cells. Such steps turned up with Cr, Mn, Fe, Co, Ni, Ge, Mo, Tc, Ru, Pd, In, Sn, W, Re, Tl and Pb, though seldom with some of them."}, "structure": {"origin_choice": 2, "cell": {"a": 3.458, "c": 6.567}, "sites": [["Zr", "2c", 0.25, 0.25, 0.1443], ["Ag", "2c", 0.25, 0.25, 0.6127]], "relaxed_in": "r²SCAN+D3", "starting_structure": "a measured one from the Crystallography Open Database", "before_relaxation": {"space_group": "P4/nmm", "origin_choice": 2, "cell": {"a": 3.468, "c": 6.603}, "sites": [["Zr", "2c", 0.25, 0.25, 0.145], ["Ag", "2c", 0.25, 0.25, 0.605]]}}, "values": {"volume_Å3_per_atom": 19.63, "density_g_per_cm3": 8.42, "formation_energy_eV_per_atom": -0.125, "band_gap_eV": 0.0, "magnetic_order": "none"}, "measured": ["Measured at an unlisted temperature: a = 3.468 Å and c = 6.603 Å (Acta Chemica Scandinavica, 1952; COD 1509569). The relaxed volume is 1.1% smaller. In the measured cell, the relaxed fractional coordinates put every atom within 0.06 Å of its measured place."], "notes_on_the_results": {"notes": ["Relaxed ZrAg: space group P4/nmm, 4 atoms in the primitive cell, 19.63 Å³ per atom, 8.42 g/cm³", "Neighbours: Zr has 6 Ag (4 at 2.92, 1 at 3.08 and 1 at 3.49 Å) and 8 Zr (4 at 3.09 and 4 at 3.46 Å). Ag has 4 Ag at 2.86 Å and 6 Zr (4 at 2.92, 1 at 3.08 and 1 at 3.49 Å) [4 more Ag at 3.46 Å].", "Formation energy: −0.125 eV per atom, from ω-Zr (space group P6/mmm; r²SCAN+D3 puts this form 16 meV per atom lower than hcp Zr) and fcc Ag (space group Fm-3m).", "Magnetism: no moments. No lower state came from starting with parallel spins.", "Band gap (r²SCAN+D3): none, so it is a metal. The density of states at the Fermi level, averaged over about 0.1 eV, is 0.54 per eV per atom."]}, "run_times": {"this_calculation": ["r²SCAN+D3 single point, 4 runs (4 atoms): from 4 s (392 k-points, light settings) to 12 s (392 k-points, spin-polarised, light settings) on 4 vCPUs (AMD EPYC), summing to 27 s.", "r²SCAN+D3 relaxation (4 atoms, 486 k-points, 5 steps): 9 s on 4 vCPUs (AMD EPYC).", "r²SCAN+D3 relaxation (4 atoms, 2,700 k-points, 5 steps): 9 s on 16 vCPUs (AMD EPYC).", "r²SCAN+D3 single point with band energies (4 atoms, 512 k-points, bands at 256 k-points): 21 s on 4 vCPUs (AMD EPYC).", "s-dftd3, D3 dispersion energies at several volumes (4 atoms): 1 s on 4 vCPUs (Intel Xeon).", "Together these used 6.3 vCPU-minutes."]}}